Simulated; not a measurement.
{"formula": "SrSn2Br6·5H2O", "space_group": "C2/c", "property": "effective masses", "method": {"name": "r²SCAN+rVV10 without spin–orbit coupling or phonons, as the bare bands' conductivity masses, averaged over each edge's carriers at 300 K", "program": "The DFT code and BoltzTraP2 26.3.1", "known_error": "We have no test on bands as narrow as its holes', whose masses depend strongly on the functional, and whose real carriers often hop as small polarons, while in our tests the electrons' masses of 12 semiconductors were 8% off HSE06's."}, "notes": ["A carrier's mass is the harmonic mean over directions.", "The distance to the next band is the least at one k-point, among the states within 0.1 eV of the edge.", "Spin–orbit coupling on its heavy atoms can change the masses markedly.", "Coordinates of k are in the reciprocal axes of the conventional cell.", "The remaining notes are on the crystal's structure and ground state.", "The gap in r²SCAN+rVV10 is typically 20 to 30% too narrow, by our tests."], "caution": "The crystal's structure or ground state is in some doubt; see the notes after the results.", "values": {"electron_mass_mₑ": 1.8, "electron_masses_by_direction_mₑ": {"along a": 1.1, "along b": 1.3, "normal to the ab plane": 30}, "electron_density_of_states_mass_mₑ": 4.5, "effective_density_of_conduction_states_at_300_K_per_cm3": 2.4e+20, "conduction_bottom_at": "zone-boundary point k = (0.5, 0.5, −0.5)", "distance_to_the_next_conduction_band_eV": 0.07, "hole_mass_mₑ": 4.0, "hole_masses_by_direction_mₑ": {"at 3° from [10−1]": 2.1, "along b": 5.9, "at 26° from [101]": 10}, "hole_density_of_states_mass_mₑ": 5.7, "effective_density_of_valence_states_at_300_K_per_cm3": 3.4e+20, "valence_top_at": "zone-boundary point k = (1, 0, 0)", "distance_to_the_next_valence_band_eV": 0.0}, "structure": {"cell": {"a": 14.972, "b": 12.216, "c": 9.267, "beta": 111.25}, "sites": [["Sr", "4e", 0, 0.017, 0.25], ["Sn", "8f", 0.1306, 0.39, 0.9599], ["O", "4e", 0, 0.2215, 0.25], ["O", "8f", 0.0709, 0.0877, 0.5512], ["O", "8f", 0.1766, 0.0807, 0.3184], ["H", "8f", 0.0515, 0.1642, 0.5468], ["H", "8f", 0.0543, 0.2702, 0.2678], ["H", "8f", 0.1405, 0.0926, 0.5851], ["H", "8f", 0.1943, 0.1566, 0.3126], ["H", "8f", 0.2183, 0.0395, 0.2793], ["Br", "8f", 0.0634, 0.3647, 0.5905], ["Br", "8f", 0.1409, 0.1656, 0.953], ["Br", "8f", 0.1924, 0.3673, 0.2866]], "relaxed_in": "r²SCAN+rVV10", "starting_structure": "a calculated one from the Materials Project"}, "ground_state": {"method": "r²SCAN+rVV10", "program": "dft", "energy_above_hull_meV_per_atom": 8, "magnetic_order": "none"}, "notes_on_the_results": {"notes": ["The remaining notes are on the crystal's structure and ground state.", "Started from a learned potential's guess instead, DFT relaxes the crystal into another form, with space group C2/c and 16.40 Å³ per atom, which is 8 meV per atom lower.", "The crystal lies 8 meV per atom above another structure of this formula, one from the Materials Project in space group C2/c too but with its atoms arranged differently."]}, "run_times": {"this_property": ["r²SCAN+rVV10 single point with band energies, 6 runs (48 atoms, 12 k-points): from 22 s (bands at 24 k-points) to 3.5 min (bands at 320 k-points) on 16 vCPUs, summing to 7.7 min.", "BoltzTraP2, band interpolation and Boltzmann transport (48 atoms, 8 bands, 582 irreducible k-points): 15 s on 4 vCPUs (AMD EPYC).", "Together these used 2.1 vCPU-hours."]}}